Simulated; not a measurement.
{"formula": "Cr2Mn3C2", "space_group": "C2/c", "property": "electric field gradients and quadrupole couplings", "method": {"name": "r²SCAN", "program": "dft", "known_error": "In our tests on 74 crystals, none a known magnet or with a U, 83 quadrupole couplings lay typically 10% from the measured ones, but small ones can be far off, and in four salts with nearly degenerate d orbitals Fe's Mössbauer splittings were mostly 1.6 to 3 times too large."}, "notes": ["The gradients are for atoms at rest. Vzz is the tensor's principal value of largest size. A coupling is the size of eQVzz/h, for the isotope's tabulated quadrupole moment Q (Stone, IAEA, INDC(NDS)-0833, 2021). A site's number counts its element's sites in the structure's order.", "The gradients are those of the magnetic state, whose order, uneven filling of the orbitals or slight distortion can give a site a gradient or an asymmetry that the structure's symmetry forbids. Where it makes a site's atoms differ, the largest is given. An NQR line leaves out the hyperfine field of that order, which would split it.", "The remaining notes are on the crystal's structure and ground state.", "r²SCAN puts the magnetic metals Cr, Fe and Co too low in energy beside many of their compounds, so one that has been made can seem unstable, most of all where that element is among its competing phases.", "r²SCAN can give a metal moments that are too large, or that the real one lacks, and can choose the wrong order."], "caution": "Some of these results are doubtful; see the notes after them.", "structure": {"cell": {"a": 11.743, "b": 4.753, "c": 5.171, "beta": 97.48}, "sites": [["Cr", "8f", 0.1007, 0.0875, 0.4239], ["Mn", "4e", 0, 0.5899, 0.25], ["Mn", "8f", 0.2104, 0.4099, 0.8072], ["C", "8f", 0.1069, 0.3052, 0.0897]], "relaxed_in": "r²SCAN", "starting_structure": "a calculated one, made by putting other elements into a structure from the Materials Project or the Crystallography Open Database and relaxing it with the learned potential PET-OMat"}, "values": {"sites": {"Cr": {"Vzz_1e21_V_per_m2": -4.75, "asymmetry": 0.51, "isotope": "53Cr", "quadrupole_coupling_size_MHz": 17.2, "highest_NQR_line_MHz": 8.98}, "Mn1": {"Vzz_1e21_V_per_m2": -3.78, "asymmetry": 0.17, "Vzz_axis": "at 57° to its shortest bond (to C)", "isotope": "55Mn", "quadrupole_coupling_size_MHz": 30.1, "highest_NQR_line_MHz": 8.99}, "Mn2": {"Vzz_1e21_V_per_m2": 2.42, "asymmetry": 0.59, "Vzz_axis": "at 76° to its shortest bond (to C)", "isotope": "55Mn", "quadrupole_coupling_size_MHz": 19.3, "highest_NQR_line_MHz": 5.46}, "C": {"Vzz_1e21_V_per_m2": 1.04, "asymmetry": 0.32}}}, "ground_state": {"method": "r²SCAN", "program": "dft", "energy_above_hull_meV_per_atom": 98, "magnetic_order": "ferrimagnetic"}, "notes_on_the_results": {"notes": ["By Löwdin's projections, Mn1's d orbitals hold 5.79 electrons, and dxy + dx²−y² − (dxz + dyz)/2 − dz² is −0.18, with z along the axis of Vzz; Mn2's d orbitals hold 5.70 electrons, and dxy + dx²−y² − (dxz + dyz)/2 − dz² is −0.05, with z along the axis of Vzz. These counts move charge from anions to cations, so they compare only between sites with like neighbours, and to about 0.03 electron. A positive imbalance makes Vzz more positive, but uneven p orbitals, which aren't counted, often outweigh it.", "At Cr and C, a coarser mesh of k-points may change the gradient by up to a quarter, or by 0.04 × 10²¹ V/m² where it is small."]}, "run_times": {"this_property": ["r²SCAN single point with electric field gradients, 2 runs (14 atoms, spin-polarised): 78 s (720 k-points) and 2.4 min (1,452 k-points) on 16 vCPUs (AMD EPYC).", "r²SCAN single point (14 atoms, 720 k-points, spin-polarised): 84 s on 16 vCPUs (AMD EPYC).", "Together these used 82 vCPU-minutes."]}}